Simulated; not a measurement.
{"formula": "SrSc2Ga4", "space_group": "Immm", "property": "relaxed structure and formation energy", "method": {"name": "r²SCAN", "program": "dft", "known_error": "On alloys and other crystals with few anions or none in our tests, it missed measured formation enthalpies by 0.05 eV per atom and volumes by 1.5% on average. Its competing phases and elements may have used any of our builds. Put on one zero, their energies agreed within 0.13 meV per atom in nine of ten, but about one magnetic run in fifty ended in another state."}, "notes": ["The hull is built from a list of measured and predicted phases of these elements, in the same method. Most of those were relaxed by a learned potential and then loosely by DFT, which in a few left the potential's cell as it was.", "In our tests the cohesive energies of 22 transition metals missed by 0.4 eV per atom on average, and a compound carries its elements' errors in proportion.", "The states at the Fermi level are averaged over about 0.1 eV.", "A label such as Ga1 counts that element's sites, in the structure's order.", "Our list of phases has no other structure of this formula, so none was compared."], "values": {"formation_energy_eV_per_atom": -0.563, "energy_above_hull_meV_per_atom": 86, "cohesive_energy_eV_per_atom": 3.59, "band_gap_eV": 0.0, "states_at_fermi_level_per_eV_per_atom": 0.54, "unenhanced_sommerfeld_coefficient_mJ_per_K2_per_mol_of_atoms": 1.26, "density_g_per_cm3": 4.93, "volume_Å3_per_atom": 21.97, "magnetic_order": "none", "dimensions_of_bonding": 3, "is_polar": false, "nearest_neighbours_Å": {"Ga–Ga": 2.52, "Sc–Ga": 2.81, "Sr–Ga": 3.22}, "neighbours": {"Sr": "12 Ga (8 at 3.22 and 4 at 3.47 Å)", "Sc": "7 Ga (1 at 2.81, 2 at 2.92 and 4 at 2.99 Å) and 4 Sc at 3.68 Å", "Ga1": "3 Ga (2 at 2.52 and 1 at 2.65 Å), 2 Sc at 2.92 Å and 4 Sr at 3.22 Å", "Ga2": "2 Ga at 2.52 Å (110° apart), 5 Sc (1 at 2.81 and 4 at 2.99 Å) and 2 Sr at 3.47 Å"}, "shortest_distances_of_other_pairs_Å": {"Sr–Sc": 3.94}, "lowest_mixture_of_other_formulas": [{"formula": "ScGa", "space_group": "Cmcm", "share_of_atoms": 0.571, "formation_energy_eV_per_atom": -0.683, "structure_is_from": "the Materials Project"}, {"formula": "SrGa2", "space_group": "P6/mmm", "share_of_atoms": 0.429, "formation_energy_eV_per_atom": -0.602, "structure_is_from": "the Materials Project"}], "energy_above_that_mixture_meV_per_atom": 86}, "structure": {"cell": {"a": 4.171, "b": 4.119, "c": 17.904}, "sites": [["Sr", "2a", 0, 0, 0], ["Sc", "4j", 0.5, 0, 0.3121], ["Ga", "4i", 0, 0, 0.426], ["Ga", "4j", 0.5, 0, 0.1551]], "relaxed_in": "r²SCAN", "before_relaxation": {"source": "a calculated one from the Alexandria database", "space_group": "Immm", "cell": {"a": 3.883, "b": 4.253, "c": 18.586}, "sites": [["Sr", "2a", 0, 0, 0], ["Sc", "4j", 0.5, 0, 0.3079], ["Ga", "4i", 0, 0, 0.4245], ["Ga", "4j", 0.5, 0, 0.1565]]}}, "notes_on_the_results": {"notes": ["DFT reaches this structure both by itself and after a learned potential has taken the relaxation's first steps. No distortion of lower symmetry was looked for, except any that an order of spins or orbitals brings, so the crystal may be unstable against one.", "The formation energy is relative to fcc Sr (ferromagnetic in r²SCAN, unlike the real metal; the moments lower that metal by about 8 meV per Sr atom), hcp Sc (ferromagnetic in r²SCAN, unlike the real metal; the moments lower that metal by about 40 meV per Sc atom) and α-Ga.", "No lower state came from starting with parallel or opposed spins."]}, "run_times": {"relaxation_and_ground_state": ["The learned potential PET-MAD, first guess at the structure, which DFT may not use (7 atoms): 11 s on 4 vCPUs (AMD EPYC).", "r²SCAN single point, 9 runs: from 7 s (7 atoms, 200 k-points, light settings) to 24 s (14 atoms, 98 k-points, spin-polarised, light settings) on 4 vCPUs (AMD EPYC), summing to 2.0 min.", "r²SCAN single point, 3 runs (14 atoms, 100 k-points, spin-polarised, light settings): 8 to 10 s each on 16 vCPUs (AMD EPYC), summing to 26 s.", "r²SCAN relaxation, 2 runs (7 atoms): 8 s (243 k-points, 5 steps) and 13 s (576 k-points, 6 steps) on 16 vCPUs (AMD EPYC).", "r²SCAN relaxation, 3 runs (7 atoms, 100 k-points): from 9 s (2 steps) to 26 s (spin-polarised, 7 steps) on 4 vCPUs (AMD EPYC), summing to 60 s.", "r²SCAN single point with band energies (7 atoms, 320 k-points, bands at 282 k-points): 11 s on 16 vCPUs (AMD EPYC).", "Together these used 28 vCPU-minutes."]}}